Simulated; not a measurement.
{"formula": "Ti7SiN8", "space_group": "Fm-3m", "property": "surface energy and work function", "of": {"face": "(3 1 1)", "terminations": ["half a plane of Ti, with N at 0.49 Å beneath it as cut", "half a plane of Ti, with N at 0.49 Å beneath it as cut"]}, "method": {"name": "r²SCAN on a slab", "program": "dft", "known_error": "In our r²SCAN tests, work functions were 0.2 eV too low on average and up to 0.7 (37 faces of 16 crystals), and five elements' mean surface energies within 21% of measurement; compounds' are untested."}, "notes": ["The surface stress is rough: in our test on one face of a metal, it went from 0.8 to 1.9 N/m with the mesh and the thickness.", "The cut leaves half of one plane on each side, and a face that ends in a whole plane can have very different values.", "The slab's two sides end in the same planes, but their atoms may lie differently, so its energy and stress are their means, and any pair of numbers has one for each.", "The slab is bare and stoichiometric. A learned potential (PET-OMat) chose its cut and starting positions, from which r²SCAN relaxed it, with its middle held. A reconstruction may have been missed, and no other thickness was tried."], "caution": "Some of these results are doubtful; see the notes after them.", "values": {"mean_surface_energy_J_per_m2": 2.32, "work_function_eV": [2.86, 3.03], "mean_tensile_surface_stress_averaged_over_directions_N_per_m": 0.9, "outer_atoms_move_out_from_slab_middle_A": [{"Ti": -0.18}, {"Ti": {"least": -0.22, "greatest": -0.11}}]}, "structure": {"cell": {"a": 8.403}, "sites": [["Ti", "4a", 0, 0, 0], ["Ti", "24d", 0, 0.25, 0.25], ["Si", "4b", 0.5, 0.5, 0.5], ["N", "8c", 0.25, 0.25, 0.25], ["N", "24e", 0.2688, 0, 0]], "relaxed_in": "r²SCAN", "starting_structure": "an ordered model of a disordered alloy, made by putting other elements into a structure from the Materials Project or the Crystallography Open Database and relaxing it with the learned potential PET-OMat", "slab": {"atoms": 80, "thickness_A": 12.7, "surface_cell": {"a": 5.94, "b": 10.29, "gamma": 106.8}}}, "ground_state": {"method": "r²SCAN", "program": "dft", "energy_above_hull_meV_per_atom": 175, "magnetic_order": "none"}, "notes_on_the_results": {"notes": ["Relaxing moves Si atoms by up to 1.3 Å, so the values are of a face that has rearranged, and may no longer end as it was cut.", "The cut breaks 42.7 Ti–Ti (2.97 Å), 30.7 Ti–N (2.10 to 2.26 Å), 12.0 Ti–Si (2.97 Å) and 3.4 Si–N (1.94 Å) bonds per nm², for the two new faces together.", "Another cut of this face gives 2.06 J/m², as the mean of its two sides."]}, "run_times": {"this_property": ["The learned potential PET-OMat, first guess at the structure, which DFT may not use (16 atoms): 8 s on 4 vCPUs (Intel Xeon).", "The learned potential PET-OMat, screening and relaxations of candidate slabs, 3 runs (at most 112 atoms): from 47 s (1 face) to 1.8 min (7 faces) on 16 vCPUs, summing to 3.6 min.", "r²SCAN relaxation in a fixed cell, 5 runs (cell with vacuum): from 24 s (48 atoms, 49 k-points, 5 steps) to 4.9 min (80 atoms, 28 k-points, 8 steps) on 16 vCPUs (AMD EPYC), summing to 11 min.", "r²SCAN single point, 6 runs: from 20 s (16 atoms, 1,600 k-points) to 4.0 min (80 atoms, 60 k-points, cell with vacuum) on 16 vCPUs (AMD EPYC), summing to 10 min.", "r²SCAN single point, 2 runs (16 atoms): 58 s (1,400 k-points) and 1.9 min (1,560 k-points) on 4 vCPUs (AMD EPYC).", "Together these used 6.8 vCPU-hours.", "These runs were for 5 cuts of its faces together."]}}